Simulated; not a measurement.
{"title": "First ligand exchange, on hydroxylated monoclinic HfO₂(-111), with 2.3 terminal OH and 2.3 bridging OH per nm²: Hf(MeCp)₂Me(OMe) binds at O–H and loses MeCp as MeCpH", "sort": "first ligand exchange", "process": "Steps of this sort occur in a precursor's half-cycle of atomic layer deposition. These molecules and this surface are one of many combinations that were calculated for comparison, and need not be a working process.", "equation": "O–H* + Hf(MeCp)₂Me(OMe) → O–Hf(MeCp)Me(OMe)* + MeCpH", "notation": "A star marks what is bound to the surface. MeCp is methylcyclopentadienyl, Me is methyl and OMe is methoxo.", "surface": "hydroxylated monoclinic HfO₂(-111), with 2.3 terminal OH and 2.3 bridging OH per nm²", "molecules": ["Hf(MeCp)₂Me(OMe), methoxo(methyl)bis(methylcyclopentadienyl)hafnium", "MeCpH, 1-methylcyclopentadiene"], "series": [{"series": "on several surfaces: Hf(MeCp)₂Me(OMe) binds at X–H and loses MeCp as MeCpH", "what_changes": "the surface", "here": "hydroxylated monoclinic HfO₂(-111), with 2.3 terminal OH and 2.3 bridging OH per nm²"}, {"series": "on hydroxylated monoclinic HfO₂(-111), with 2.3 terminal OH and 2.3 bridging OH per nm²: Hf(MeCp)₂Me(OMe) binds at O–H and loses L as HL", "what_changes": "which ligand L reacts", "here": "MeCp"}], "method": {"slab": "The slab was cut from the bulk crystal, with 3 trilayers, of which the lowest is held. Water was split on it, at places that were sought with the learned potential PET-MAD and ranked in r²SCAN+rVV10. Its back has the same ending, which is held too. The cell has r²SCAN+rVV10's own lattice constants. A terminal OH can lean over to bridge two Hf at almost no change of energy, so an adsorbate can move it. On the like face of ZrO₂ every OH is bridging. For this record DFT relaxed all but the 45 held atoms of the slab's 126 (Hf₃₆H₁₂O₇₈), in a periodic cell of 11.87 by 12.09 Å at 114° (1.31 nm²) that is 30 Å high.", "dft": "Plane-wave PAW DFT in our DFT code, with a cutoff of 540 eV (around which the plane waves fade out), the Γ point alone, Gaussian smearing of 0.01 eV and a dipole correction. Each gas is one molecule in a box, at the same cutoff. Structures were converged on r²SCAN+rVV10's own forces, to 0.03 eV/Å unless a doubt says otherwise, by our optimiser, in which a learned potential only chooses the next point. Each energy is then a single point with a search for lower electronic states, magnetic ones included. The values in HSE06-D3(BJ), rev-vdW-DF2, RPBE and ωB97M-V are such single points on r²SCAN+rVV10's structures, and not those methods' own minima or saddles. RPBE has no dispersion term, so can put a state that dispersion binds, as it does a large adsorbed molecule, far too high.", "search": "Paths were searched with the potential PET-MAD (PET-MAD-S 1.6, learned from r²SCAN without spin), with D3(BJ) added. From 26 choices of reacting atoms it relaxed 208 poses with the bonds half made, tried to climb from 32 of them to saddles, and drove the bonds from 20 other starts, and found 16 paths, repeats included. The choices were of these sorts: at an OH bonded to one Hf, with that group's own hydrogen; at an OH bonded to two Hf, with that group's own hydrogen; at an OH bonded to two Hf, with the proton of a neighbour, an OH bonded to one Hf; at an OH bonded to one Hf, with the proton of a neighbour, an OH bonded to two Hf; at an O atom bonded to three Hf, with the proton of a neighbour, an OH bonded to two Hf; at an O atom bonded to three Hf, with the proton of a neighbour, an OH bonded to one Hf; at an OH bonded to one Hf, with that group's own hydrogen, from a start that also touches an O atom bonded to three Hf; at an OH bonded to two Hf, with that group's own hydrogen, from a start that also touches an OH bonded to one Hf; and 2 more. A second learned potential made 186 further searches for saddles and relaxed 200 poses of the adsorbed gas. 7 of the lowest paths were then tried in DFT. The record gives one that runs downhill from the gas if there is one, and otherwise the lowest, preferring those without side reactions. Each saddle has a negative curvature in DFT, and was followed down on both sides. A lower path, or another reaction altogether, may exist. Any barrier between the gas and the path's start wasn't searched for in DFT.", "zero_point_terms": "They are harmonic, from the vibrations of 20 atoms at and around the reacting bonds, with all the others held. Each is for r²SCAN+rVV10's own states, and needn't suit a method whose value is between others. None is given for a value whose free molecule isn't wholly among those atoms.", "warnings": "The optimiser's points go through the program's interface for dynamics, which can warn of a trajectory's energy whenever the search jumps to an unrelated structure. A real change of electronic state at a given structure shows against its single point, and is then listed as a doubt."}, "known_errors": ["This sort of step missed our check against measurements. Against 4 measured apparent activation energies, of silanes with silica's OH and of water with Al–CH₃, with zero-point terms added, r²SCAN+rVV10 was off by 0.27 eV on average (31% of their mean size), and too low in 2. On the same structures the error was 0.26 eV (30%) in HSE06-D3(BJ), 0.28 eV (33%) in rev-vdW-DF2, 0.48 eV (56%) in RPBE. Of 5 differences over 0.3 eV between those cases, r²SCAN+rVV10 had the right sign in 3, and was off by 0.45 eV (55%) on average. One reference was measured in supercritical CO₂, and one is our slope through two measured rates. No barrier of a metal precursor, or on a nitride, was checked. As a rough test of energies, one molecule's ligand exchanges in r²SCAN+rVV10 released this share of a whole cycle's measured heat, which includes the film's condensation: 72% for Al₂O₃.", "In 97 random steps of this kind, searched with one potential, a second search with twice the tries found a path more than 0.1 eV lower, or one with no barrier, in 16, where barriers averaged 0.9 eV. Three slower ones hadn't ended, and neither search can find a mechanism that wasn't among its routes.", "On our structures, mostly of non-metals, VASP's single points repeated 133 of r²SCAN+rVV10's barriers to 0.008 eV on average (1% of their mean size), and 159 reaction energies to 0.012 eV (1%). A finer k-mesh moved such values by under 0.01 eV on average (under 1%), and by 0.17 eV at most.", "Energies are electronic ones, extrapolated to no smearing, with no zero-point, thermal or entropy terms and no spin–orbit coupling. They hold for this slab and coverage, and the slab's size wasn't varied for this case."], "doubts": ["Some of these results are doubtful; see the notes after them."], "reacting_bonds": {"site_and_mechanism": "at an O atom bonded to three Hf, with the proton of a neighbour, an OH bonded to one Hf", "bonds_to_form": ["H124–C128", "Hf127–O109"], "bonds_to_break": ["O121–H124"], "bonds_free_to_break_or_stay": ["Hf127–C128", "Hf127–C129", "Hf127–C131", "Hf127–C132", "Hf127–C133"]}, "outcome": "Two saddles were found on the path. The path's largest rise is from the path's start to the products apart.", "values": [{"quantity": "barrier", "definition": "The energy of saddle 2 less that of the path's start. It's the path's largest rise from a minimum to a later saddle.", "eV": {"r²SCAN+rVV10": 0.59, "HSE06-D3(BJ)": 0.57, "rev-vdW-DF2": 0.56, "RPBE": 0.67, "ωB97M-V": 0.91}, "agreement": "The slab's 4 methods with dispersion span 0.35 eV, or 59% of r²SCAN+rVV10's value.", "zero_point_term_to_add_eV": {"r²SCAN+rVV10": -0.19}}, {"quantity": "saddle's energy from the gas", "definition": "The energy of saddle 2 less that of the reactants apart. It's negative where the saddle lies below the gas's level.", "eV": {"r²SCAN+rVV10": -1.16, "HSE06-D3(BJ)": -1.34, "rev-vdW-DF2": -0.71, "RPBE": 1.86, "ωB97M-V": -1.04}, "agreement": "The slab's 4 methods with dispersion agree on the sign, and span 0.63 eV, or 54% of r²SCAN+rVV10's value. RPBE, without dispersion, has the opposite sign to r²SCAN+rVV10."}, {"quantity": "reverse barrier", "definition": "The energy of saddle 2 less that of the path's end. It's the largest such rise on the way back from the path's end.", "eV": {"r²SCAN+rVV10": 0.46, "HSE06-D3(BJ)": 0.46, "rev-vdW-DF2": 0.45, "RPBE": 0.54, "ωB97M-V": 0.64}, "agreement": "The slab's 4 methods with dispersion span 0.19 eV, or 41% of r²SCAN+rVV10's value.", "zero_point_term_to_add_eV": {"r²SCAN+rVV10": -0.15}}, {"quantity": "largest rise", "definition": "Each method's own largest rise from one state to a later one, between the reactants and the products, among the states that it calculated. In r²SCAN+rVV10 it's from the path's start to the products apart.", "eV": {"r²SCAN+rVV10": 0.83, "HSE06-D3(BJ)": 0.79, "rev-vdW-DF2": 0.65, "RPBE": 1.86, "ωB97M-V": 1.02}, "agreement": "The slab's 4 methods with dispersion span 0.37 eV, or 45% of r²SCAN+rVV10's value.", "zero_point_term_to_add_eV": {"r²SCAN+rVV10": -0.08}}, {"quantity": "adsorption energy", "definition": "The energy of the path's start less that of the reactants apart. It's negative where the gas binds, before it reacts. Only places near the reacting sites were searched.", "eV": {"r²SCAN+rVV10": -1.75, "HSE06-D3(BJ)": -1.9, "rev-vdW-DF2": -1.27, "RPBE": 1.19, "ωB97M-V": -1.95}, "agreement": "The slab's 4 methods with dispersion agree on the sign, and span 0.68 eV, or 39% of r²SCAN+rVV10's value. RPBE, without dispersion, has the opposite sign to r²SCAN+rVV10."}, {"quantity": "reaction energy", "definition": "The energy of the products apart less that of the reactants apart. It's negative where the step releases energy. The surface after was relaxed from this path's end, and may not be in its lowest form.", "eV": {"r²SCAN+rVV10": -0.93, "HSE06-D3(BJ)": -1.11, "rev-vdW-DF2": -0.62, "RPBE": 0.54, "ωB97M-V": -0.94}, "agreement": "The slab's 4 methods with dispersion agree on the sign, and span 0.49 eV, or 53% of r²SCAN+rVV10's value. RPBE, without dispersion, has the opposite sign to r²SCAN+rVV10."}, {"quantity": "reaction energy to the lowest product found", "definition": "The same equation's energy, to the lowest product of a separate search over sites and conformers, which a learned potential proposed and DFT relaxed. No path to that product was calculated. This case's series take this value. Its route or site, before it relaxed: at an OH bonded to one Hf, with that group's own hydrogen. In it O121 is bonded to Hf127 and Hf97.", "eV": {"r²SCAN+rVV10": -2.22, "HSE06-D3(BJ)": -2.4, "rev-vdW-DF2": -1.86, "RPBE": -0.69, "ωB97M-V": -2.29}, "agreement": "The slab's 4 methods with dispersion agree on the sign, and span 0.54 eV, or 24% of r²SCAN+rVV10's value. RPBE, without dispersion, has the same sign as r²SCAN+rVV10."}, {"quantity": "reaction energy before anything leaves", "definition": "The energy of the path's end less that of the reactants apart.", "eV": {"r²SCAN+rVV10": -1.62, "HSE06-D3(BJ)": -1.79, "rev-vdW-DF2": -1.16, "RPBE": 1.32, "ωB97M-V": -1.68}, "agreement": "The slab's 4 methods with dispersion agree on the sign, and span 0.63 eV, or 39% of r²SCAN+rVV10's value. RPBE, without dispersion, has the opposite sign to r²SCAN+rVV10."}, {"quantity": "desorption energy of what leaves", "definition": "The energy of the products apart less that of the path's end. It includes the surface's relaxation afterwards, and no barrier to it was searched for.", "eV": {"r²SCAN+rVV10": 0.69, "HSE06-D3(BJ)": 0.68, "rev-vdW-DF2": 0.54, "RPBE": -0.78, "ωB97M-V": 0.74}, "agreement": "The slab's 4 methods with dispersion agree on the sign, and span 0.20 eV, or 29% of r²SCAN+rVV10's value. RPBE, without dispersion, has the opposite sign to r²SCAN+rVV10.", "zero_point_term_to_add_eV": {"r²SCAN+rVV10": -0.05}}], "rate_constants": {"about": "log₁₀ of rates in s⁻¹ over one saddle at one site, by harmonic transition-state theory. Each takes its method's energies, and r²SCAN+rVV10's quantum vibrations of the atoms that the zero-point terms cover, with those under 50 cm⁻¹ raised to that. The spread is that of the methods with dispersion. It isn't the whole error, since tunnelling, other paths, anharmonic motion and the other atoms' entropy are left out. None is given where a barrier is too low for the theory, or from a molecule that the method binds by under 3kT. They haven't been checked against measurements, and aren't rates of growth or etching.", "tables": [{"of": "From the path's start over saddle 2. The molecule can desorb instead, so this doesn't rank gases by how readily they react. The products lie above this saddle, so the whole step can be far slower.", "rates": [{"celsius": 100, "log10_per_second": {"r²SCAN+rVV10": 7.9, "HSE06-D3(BJ)": 8.2, "rev-vdW-DF2": 8.3, "RPBE": null, "ωB97M-V": 3.6}, "spread_in_decades": 4.7}, {"celsius": 200, "log10_per_second": {"r²SCAN+rVV10": 9.1, "HSE06-D3(BJ)": 9.4, "rev-vdW-DF2": 9.4, "RPBE": null, "ωB97M-V": 5.7}, "spread_in_decades": 3.7}, {"celsius": 300, "log10_per_second": {"r²SCAN+rVV10": 9.9, "HSE06-D3(BJ)": 10.1, "rev-vdW-DF2": 10.2, "RPBE": null, "ωB97M-V": 7.1}, "spread_in_decades": 3.1}, {"celsius": 400, "log10_per_second": {"r²SCAN+rVV10": 10.5, "HSE06-D3(BJ)": 10.7, "rev-vdW-DF2": 10.7, "RPBE": null, "ωB97M-V": 8.1}, "spread_in_decades": 2.6}]}, {"of": "Backwards from the path's end over saddle 2. The molecule can desorb instead, so this doesn't rank gases by how readily they react.", "rates": [{"celsius": 100, "log10_per_second": {"r²SCAN+rVV10": 8.5, "HSE06-D3(BJ)": 8.5, "rev-vdW-DF2": 8.6, "RPBE": null, "ωB97M-V": 6.1}, "spread_in_decades": 2.5}, {"celsius": 200, "log10_per_second": {"r²SCAN+rVV10": 9.4, "HSE06-D3(BJ)": 9.4, "rev-vdW-DF2": 9.5, "RPBE": null, "ωB97M-V": 7.5}, "spread_in_decades": 2.0}, {"celsius": 300, "log10_per_second": {"r²SCAN+rVV10": 10.1, "HSE06-D3(BJ)": 10.0, "rev-vdW-DF2": 10.1, "RPBE": null, "ωB97M-V": 8.4}, "spread_in_decades": 1.7}, {"celsius": 400, "log10_per_second": {"r²SCAN+rVV10": 10.5, "HSE06-D3(BJ)": 10.5, "rev-vdW-DF2": 10.6, "RPBE": null, "ωB97M-V": 9.1}, "spread_in_decades": 1.5}]}]}, "notes": ["The first path began above the adsorbed complex, and had its top at -0.35 eV from the reactants apart in r²SCAN+rVV10. So the potential also drove the step's bonds from that complex, and DFT tried the lowest of those paths. This record gives the second path. The first's last energy is -1.73 eV."], "states": {"about": "All of these are r²SCAN+rVV10's, unless a key names another method. An atom's number is its place in the cell, and a bonded neighbour is any atom within about 1.3 times the sum of the covalent radii, which at a saddle can be a mere contact. Energies count from the surface before the step, with any arriving gas far away. An imaginary wavenumber is from DFT's curvature along a direction that the optimiser's model gave, so its size is a lower limit. Stiff vibrations are the harmonic ones above 1300 cm⁻¹, of the atoms around the reacting bonds alone. A slab's gap and edges are those of the whole thin slab at its k-points, surface states and underside included, so they aren't the material's own. Where a molecule has no bound empty level, its LUMO is a state of its box. The dipole is the whole cell's, and is positive where its positive end is on top.", "in_order": [{"state": "the surface before the step", "is": "a minimum", "lengths_Å": {"O121–H124": 0.96}, "stiff_vibrations_per_cm": [3843], "bonded_neighbours_Å": {"O109": "Hf107 2.16, Hf100 2.16, Hf97 2.19", "O121": "H124 0.96, Hf97 2.03", "H124": "O121 0.96"}, "bader_charges_e": {"O109": -1.38, "O121": -1.25, "H124": 0.57}, "gap_eV": {"r²SCAN+rVV10": 4.86, "HSE06-D3(BJ)": 5.98}, "band_edges_from_the_vacuum_eV": {"r²SCAN+rVV10": {"highest_filled": -7.01, "lowest_empty": -2.15}, "HSE06-D3(BJ)": {"highest_filled": -7.74, "lowest_empty": -1.76}}, "dipole_e_Å": 0.01}, {"state": "the arriving gas", "is": "a molecule of HfC₁₄H₂₀O", "lengths_Å": {"Hf127–C128": 2.5, "Hf127–C129": 2.55, "Hf127–C131": 2.54, "Hf127–C132": 2.54, "Hf127–C133": 2.53}, "bonded_neighbours_Å": {"Hf127": "O159 1.93, 11 C at 2.26 to 2.56", "C128": "H134 1.08, C129 1.42, C133 1.42, Hf127 2.50", "C129": "C131 1.41, C128 1.42, C130 1.49, Hf127 2.55", "C131": "H138 1.08, C129 1.41, C132 1.42, Hf127 2.54", "C132": "H139 1.08, C133 1.41, C131 1.42, Hf127 2.54", "C133": "H140 1.08, C132 1.41, C128 1.42, Hf127 2.53"}, "bader_charges_e": {"Hf127": 2.27, "C128": -0.19, "C129": -0.1, "C131": -0.15, "C132": -0.14, "C133": -0.16}, "homo_lumo_gap_eV": {"r²SCAN+rVV10": 4.43, "HSE06-D3(BJ)": 5.23}}, {"state": "the path's start", "is": "a minimum", "energy_eV": -1.75, "lengths_Å": {"H124–C128": 2.65, "Hf127–O109": 3.38, "O121–H124": 0.96, "Hf127–C128": 2.59, "Hf127–C129": 2.7, "Hf127–C131": 2.61, "Hf127–C132": 2.5, "Hf127–C133": 2.46}, "bonded_neighbours_Å": {"O109": "Hf100 2.09, Hf97 2.17, Hf107 2.22", "O121": "H124 0.96, Hf97 2.11, Hf127 2.27", "H124": "O121 0.96", "Hf127": "O159 2.21, O121 2.27, 11 C at 2.30 to 2.70", "C128": "H134 1.08, C129 1.41, C133 1.42, Hf127 2.59", "C129": "C128 1.41, C131 1.42, C130 1.50, Hf127 2.70", "C131": "H138 1.08, C132 1.41, C129 1.42, Hf127 2.61", "C132": "H139 1.08, C131 1.41, C133 1.42, Hf127 2.50", "C133": "H140 1.08, C132 1.42, C128 1.42, Hf127 2.46"}, "bader_charges_e": {"O109": -1.36, "O121": -1.28, "H124": 0.58, "Hf127": 2.32, "C128": -0.15, "C129": -0.09, "C131": -0.13, "C132": -0.16, "C133": -0.19, "sum over the atoms from the gas": 0.05}, "gap_eV": {"r²SCAN+rVV10": 3.71, "HSE06-D3(BJ)": 4.54}, "dipole_e_Å": 0.44, "other_bonds_since_the_reactants": "Hf107–O159 and O121–Hf127 formed"}, {"state": "saddle 1", "is": "a saddle", "energy_eV": -1.48, "lengths_Å": {"H124–C128": 2.34, "Hf127–O109": 2.77, "O121–H124": 0.96, "Hf127–C128": 3.09, "Hf127–C129": 3.41, "Hf127–C131": 3.08, "Hf127–C132": 2.53, "Hf127–C133": 2.51}, "angles_deg": {"O121–H124–C128": 121, "Hf127–C128–H124": 59, "C128–Hf127–O109": 121, "C129–Hf127–O109": 116, "C131–Hf127–O109": 128, "C132–Hf127–O109": 155, "C133–Hf127–O109": 146}, "imaginary_wavenumber_per_cm": 42, "bonded_neighbours_Å": {"O109": "Hf100 2.14, Hf97 2.21, Hf107 2.29", "O121": "H124 0.96, Hf97 2.09, Hf127 2.21", "H124": "O121 0.96", "Hf127": "O159 2.19, O121 2.21, 8 C at 2.28 to 2.61", "C128": "H134 1.08, C129 1.40, C133 1.42", "C129": "C128 1.40, C131 1.41, C130 1.50", "C131": "H138 1.08, C132 1.41, C129 1.41", "C132": "H139 1.08, C131 1.41, C133 1.43, Hf127 2.53", "C133": "H140 1.08, C128 1.42, C132 1.43, Hf127 2.51"}, "bader_charges_e": {"O109": -1.38, "O121": -1.29, "H124": 0.59, "Hf127": 2.37, "C128": -0.09, "C129": -0.06, "C131": -0.07, "C132": -0.21, "C133": -0.24}, "gap_eV": {"r²SCAN+rVV10": 3.45, "HSE06-D3(BJ)": 4.23}, "dipole_e_Å": 0.2, "other_bonds_since_the_reactants": "Hf107–O159 and O121–Hf127 formed"}, {"state": "intermediate 1", "is": "a minimum", "energy_eV": -1.59, "lengths_Å": {"H124–C128": 2.0, "Hf127–O109": 2.24, "O121–H124": 0.98, "Hf127–C128": 3.32, "Hf127–C129": 3.91, "Hf127–C131": 3.69, "Hf127–C132": 2.9, "Hf127–C133": 2.51}, "other_bonds_since_the_reactants": "Hf107–O159 and O121–Hf127 formed"}, {"state": "saddle 2", "is": "a saddle", "energy_eV": -1.16, "lengths_Å": {"H124–C128": 1.31, "Hf127–O109": 2.12, "O121–H124": 1.31, "Hf127–C128": 3.37, "Hf127–C129": 4.08, "Hf127–C131": 3.92, "Hf127–C132": 3.13, "Hf127–C133": 2.71}, "angles_deg": {"O121–H124–C128": 162, "Hf127–C128–H124": 48, "C128–Hf127–O109": 119, "C129–Hf127–O109": 120, "C131–Hf127–O109": 133, "C132–Hf127–O109": 152, "C133–Hf127–O109": 143}, "imaginary_wavenumber_per_cm": 949, "bonded_neighbours_Å": {"O109": "Hf127 2.12, Hf100 2.13, Hf97 2.41, Hf107 2.46", "O121": "Hf97 1.96, Hf127 2.11", "H124": "C128 1.31", "Hf127": "O121 2.11, O109 2.12, O159 2.21, C154 2.29, C146 2.53, C145 2.54, C144 2.57, C141 2.59, C142 2.62, C133 2.71", "C128": "H134 1.09, H124 1.31, C129 1.44, C133 1.46", "C129": "C131 1.38, C128 1.44, C130 1.49", "C131": "H138 1.08, C129 1.38, C132 1.41", "C132": "H139 1.08, C133 1.39, C131 1.41", "C133": "H140 1.08, C132 1.39, C128 1.46, Hf127 2.71"}, "bader_charges_e": {"O109": -1.39, "O121": -1.26, "H124": 0.41, "Hf127": 2.44, "C128": -0.18, "C129": -0.02, "C131": -0.04, "C132": -0.05, "C133": -0.22}, "gap_eV": {"r²SCAN+rVV10": 3.31, "HSE06-D3(BJ)": 4.12}, "dipole_e_Å": 0.14, "other_bonds_since_the_reactants": "Hf107–O159 and O121–Hf127 formed"}, {"state": "the path's end", "is": "a minimum", "energy_eV": -1.62, "lengths_Å": {"H124–C128": 1.09, "Hf127–O109": 2.11, "O121–H124": 2.41, "Hf127–C128": 3.56, "Hf127–C129": 4.09, "Hf127–C131": 3.85, "Hf127–C132": 3.07, "Hf127–C133": 2.8}, "bonded_neighbours_Å": {"O109": "Hf127 2.11, Hf100 2.12, Hf97 2.42, Hf107 2.44", "O121": "Hf97 1.92, Hf127 2.02", "H124": "C128 1.09", "Hf127": "O121 2.02, O109 2.11, O159 2.20, C154 2.31, C146 2.56, C145 2.57, C144 2.61, C141 2.63, C142 2.68, C133 2.80", "C128": "H124 1.09, H134 1.10, C129 1.50, C133 1.50", "C129": "C131 1.35, C130 1.48, C128 1.50", "C131": "H138 1.08, C129 1.35, C132 1.45", "C132": "H139 1.08, C133 1.36, C131 1.45", "C133": "H140 1.08, C132 1.36, C128 1.50, Hf127 2.80"}, "bader_charges_e": {"O109": -1.39, "O121": -1.25, "H124": 0.08, "Hf127": 2.45, "C128": 0.02, "C129": -0.01, "C131": -0.02, "C132": -0.04, "C133": -0.16}, "gap_eV": {"r²SCAN+rVV10": 3.06, "HSE06-D3(BJ)": 3.87}, "dipole_e_Å": 0.42, "other_bonds_since_the_reactants": "Hf107–O159 and O121–Hf127 formed"}, {"state": "the surface after the step", "is": "a minimum", "lengths_Å": {"Hf127–O109": 2.03}, "bonded_neighbours_Å": {"O109": "Hf127 2.03, Hf100 2.09, Hf97 2.42, Hf107 2.55", "O121": "Hf97 1.92, Hf127 2.01", "Hf127": "O121 2.01, O109 2.03, O159 2.15, C154 2.32, C144 2.54, C145 2.55, C146 2.57, C141 2.60, C142 2.61"}, "bader_charges_e": {"O109": -1.37, "O121": -1.25, "Hf127": 2.45}, "gap_eV": {"r²SCAN+rVV10": 3.4, "HSE06-D3(BJ)": 4.26}, "band_edges_from_the_vacuum_eV": {"r²SCAN+rVV10": {"highest_filled": -5.34, "lowest_empty": -1.94}, "HSE06-D3(BJ)": {"highest_filled": -5.82, "lowest_empty": -1.55}}, "dipole_e_Å": 0.21, "other_bonds_since_the_reactants": "Hf107–O159 and O121–Hf127 formed"}, {"state": "the leaving gas", "is": "a molecule of C₆H₈", "lengths_Å": {"H124–C128": 1.1}, "bonded_neighbours_Å": {"H124": "C128 1.10", "C128": "H134 1.10, H124 1.10, C133 1.50, C129 1.50", "C129": "C131 1.35, C130 1.49, C128 1.50", "C131": "H138 1.08, C129 1.35, C132 1.46", "C132": "H139 1.08, C133 1.35, C131 1.46", "C133": "H140 1.08, C132 1.35, C128 1.50"}, "bader_charges_e": {"H124": 0.02, "C128": 0.01, "C129": -0.03, "C131": -0.04, "C132": -0.04, "C133": -0.05}, "homo_lumo_gap_eV": {"r²SCAN+rVV10": 3.97, "HSE06-D3(BJ)": 4.78}}]}, "structures": {"about": "Positions in Å of the reacting groups and the atoms that hold them, with the vacuum along +z. The slab is periodic in its plane, so two bonded atoms may be printed a cell apart. The minima and saddles are r²SCAN+rVV10's.", "the path's start": "Hf97 -3.55 9.35 14.75; Hf100 -1.10 6.87 14.81; Hf107 -0.65 10.87 15.30; O109 -1.55 8.83 15.40; O121 -3.26 10.19 16.66; H124 -3.88 10.91 16.80; Hf127 -2.25 9.61 18.61; C128 -3.46 11.80 19.26; C129 -4.55 10.92 19.14; C130 -5.72 11.06 18.22; C131 -4.38 9.89 20.10; C132 -3.22 10.17 20.85; C133 -2.62 11.34 20.31; H134 -3.30 12.68 18.65; H135 -6.62 11.30 18.79; H136 -5.57 11.87 17.50; H137 -5.93 10.13 17.68; H138 -5.04 9.05 20.24; H139 -2.86 9.59 21.68; H140 -1.75 11.84 20.70; C141 -0.07 8.23 18.31; C142 0.25 9.11 19.38; C143 1.42 10.03 19.46; C144 -0.61 8.78 20.45; C145 -1.46 7.72 20.05; C146 -1.09 7.36 18.73; H147 0.41 8.24 17.34; H148 1.55 10.61 18.55; H149 1.33 10.72 20.30; H150 2.33 9.44 19.61; H151 -0.60 9.27 21.42; H152 -2.22 7.25 20.65; H153 -1.53 6.56 18.16; C154 -3.74 7.95 18.03; H155 -3.27 7.53 17.13; H156 -4.70 8.38 17.76; H157 -3.88 7.13 18.74; C158 -0.47 12.18 18.06; O159 -0.97 10.99 17.45; H160 0.46 12.50 17.59; H161 -1.21 12.98 17.99; H162 -0.25 12.00 19.11", "saddle 1": "Hf97 -3.56 9.36 14.81; Hf100 -1.10 6.88 14.84; Hf107 -0.61 10.88 15.25; O109 -1.56 8.83 15.60; O121 -3.37 10.10 16.75; H124 -4.00 10.75 17.09; Hf127 -2.02 9.29 18.29; C128 -3.76 11.66 19.24; C129 -4.92 10.89 19.07; C130 -6.13 11.25 18.25; C131 -4.72 9.66 19.73; C132 -3.45 9.67 20.34; C133 -2.83 10.92 20.02; H134 -3.60 12.64 18.81; H135 -6.96 11.59 18.88; H136 -5.90 12.05 17.54; H137 -6.51 10.37 17.70; H138 -5.41 8.83 19.74; H139 -3.10 8.96 21.07; H140 -1.95 11.32 20.50; C141 0.25 8.18 18.27; C142 0.37 9.11 19.33; C143 1.41 10.17 19.45; C144 -0.53 8.71 20.34; C145 -1.18 7.53 19.93; C146 -0.69 7.19 18.65; H147 0.80 8.21 17.34; H148 1.54 10.75 18.54; H149 1.19 10.86 20.27; H150 2.38 9.70 19.69; H151 -0.68 9.23 21.28; H152 -1.93 6.99 20.48; H153 -0.97 6.32 18.07; C154 -3.43 7.55 17.87; H155 -3.04 6.89 17.09; H156 -4.37 8.02 17.56; H157 -3.62 6.93 18.75; C158 -0.63 12.15 18.04; O159 -0.93 10.94 17.34; H160 0.27 12.60 17.63; H161 -1.47 12.84 17.95; H162 -0.45 11.94 19.09", "saddle 2": "Hf97 -3.61 9.37 14.89; Hf100 -1.07 6.83 14.84; Hf107 -0.57 10.93 15.24; O109 -1.48 8.70 15.77; O121 -3.44 9.88 16.77; H124 -3.86 10.74 17.67; Hf127 -1.86 8.98 17.84; C128 -4.03 11.37 18.81; C129 -5.32 10.77 19.04; C130 -6.57 11.18 18.35; C131 -5.15 9.66 19.86; C132 -3.79 9.58 20.23; C133 -3.08 10.61 19.62; H134 -3.91 12.41 18.54; H135 -7.33 11.51 19.06; H136 -6.38 12.01 17.66; H137 -7.03 10.35 17.79; H138 -5.92 8.94 20.11; H139 -3.37 8.82 20.87; H140 -2.10 10.95 19.92; C141 0.53 8.04 18.12; C142 0.39 8.95 19.18; C143 1.29 10.11 19.48; C144 -0.63 8.45 20.03; C145 -1.09 7.22 19.50; C146 -0.38 6.97 18.31; H147 1.22 8.15 17.30; H148 1.46 10.74 18.61; H149 0.89 10.73 20.28; H150 2.26 9.74 19.81; H151 -0.96 8.90 20.95; H152 -1.83 6.58 19.94; H153 -0.45 6.08 17.70; C154 -3.53 7.43 18.11; H155 -3.21 6.60 17.47; H156 -4.45 7.91 17.77; H157 -3.73 7.00 19.09; C158 -0.78 12.15 18.04; O159 -0.98 10.94 17.32; H160 0.09 12.69 17.65; H161 -1.66 12.79 17.97; H162 -0.57 11.93 19.09", "the path's end": "Hf97 -3.62 9.37 14.92; Hf100 -1.07 6.83 14.83; Hf107 -0.57 10.93 15.24; O109 -1.45 8.70 15.75; O121 -3.47 9.78 16.79; H124 -3.64 11.86 18.00; Hf127 -1.91 8.97 17.79; C128 -3.91 11.64 19.04; C129 -5.24 10.96 19.09; C130 -6.44 11.51 18.43; C131 -5.11 9.79 19.76; C132 -3.74 9.63 20.17; C133 -2.99 10.67 19.72; H134 -3.92 12.61 19.56; H135 -6.84 12.38 18.97; H136 -6.19 11.88 17.43; H137 -7.24 10.77 18.36; H138 -5.90 9.07 19.92; H139 -3.38 8.80 20.77; H140 -1.99 10.90 20.05; C141 0.52 8.02 18.08; C142 0.38 8.90 19.17; C143 1.29 10.04 19.49; C144 -0.65 8.39 20.00; C145 -1.11 7.18 19.45; C146 -0.40 6.96 18.24; H147 1.21 8.14 17.27; H148 1.49 10.68 18.62; H149 0.89 10.67 20.29; H150 2.25 9.66 19.84; H151 -0.96 8.82 20.94; H152 -1.85 6.53 19.88; H153 -0.46 6.07 17.63; C154 -3.61 7.47 18.24; H155 -3.26 6.67 17.56; H156 -4.54 7.92 17.89; H157 -3.79 6.98 19.19; C158 -0.73 12.12 18.05; O159 -1.01 10.92 17.34; H160 0.17 12.60 17.65; H161 -1.57 12.82 17.98; H162 -0.53 11.90 19.10"}, "notes_on_the_results": {"doubts": ["In saddle 2 the molecule comes within 3.0 Å of its periodic image, so the values are those of a crowded layer.", "This path's product lies 1.3 eV above the lowest that was found in r²SCAN+rVV10, so the rise to it is this path's alone, and the step's may be far lower."]}, "run_times": ["search for the step's paths with the learned potential PET-MAD and D3(BJ) (162 atoms): 7,564 s on 16 vCPUs (Intel Xeon).", "first guesses at the step's saddles with the learned potential PET-MAD and D3(BJ) (162 atoms): 617 s on 16 vCPUs (Intel Xeon).", "searches for saddles and their ends with a learned potential, and not DFT, 3 runs (162 atoms): 22 to 740 s each on one shared H100.", "turning groups about their bonds, with no energies: 5 s on 4 vCPUs (Intel Xeon).", "relaxations with a learned potential, and not DFT, 2 runs (148 to 162 atoms): 30 to 67 s each on one shared H100.", "checks of the proposed structures with the learned potential PET-MAD and D3(BJ), 2 runs (162 atoms): 104 to 818 s each on 8 vCPUs (AMD EPYC).", "r²SCAN+rVV10 relaxation in our DFT code, with the learned potential PET-MAD choosing the steps, 10 runs (126 to 162 atoms): 46 to 282 s each on 16 vCPUs (AMD EPYC, AMD EPYC 9755, Intel Xeon).", "r²SCAN+rVV10 single point in our DFT code, with a search for lower electronic states, 18 runs (126 to 162 atoms): 105 to 779 s each on 16 vCPUs (AMD EPYC, AMD EPYC 9755, Intel Xeon).", "r²SCAN+rVV10 relaxation of a molecule in our DFT code, with the learned potential PET-MAD choosing the steps (36 atoms): 151 s on 16 vCPUs (AMD EPYC).", "r²SCAN+rVV10 single point of a molecule in our DFT code, with a search for lower electronic states (36 atoms): 60 s on 16 vCPUs (AMD EPYC).", "r²SCAN+rVV10 search for saddles and their ends in our DFT code, with the learned potential PET-MAD choosing the steps, 6 runs (162 atoms): 1,441 to 6,055 s each on 16 vCPUs (AMD EPYC, AMD EPYC 9755).", "search for the lowest product with the learned potential PET-MAD and D3(BJ) (162 atoms): 618 s on 16 vCPUs (Intel Xeon).", "relaxations with the learned potential PET-MAD and D3(BJ) (148 atoms): 130 s on 16 vCPUs (AMD EPYC).", "r²SCAN+rVV10 relaxation of a molecule in our DFT code, with the learned potential PET-MAD choosing the steps, 4 runs (14 atoms): 26 to 76 s each on 8 vCPUs (AMD EPYC, AMD EPYC 9755, Intel Xeon).", "r²SCAN+rVV10 single point of a molecule in our DFT code, with a search for lower electronic states, 4 runs (14 atoms): 62 to 143 s each on 8 vCPUs (AMD EPYC 9755, Intel Xeon).", "rev-vdW-DF2 single point in our DFT code, with a search for lower electronic states, 2 runs (126 to 148 atoms): 72 to 179 s each on 16 vCPUs (AMD EPYC).", "RPBE single point in our DFT code, with a search for lower electronic states, 2 runs (126 to 148 atoms): 60 to 302 s each on 16 vCPUs (AMD EPYC, Intel Xeon).", "HSE06-D3(BJ) single point in our DFT code, with a search for lower electronic states (148 atoms): 2,968 s on 16 vCPUs (Intel Xeon).", "ωB97M-V single point in our DFT code, with a search for lower electronic states (148 atoms): 4,698 s on 16 vCPUs (Intel Xeon).", "rev-vdW-DF2 single point of a molecule in our DFT code, with a search for lower electronic states (36 atoms): 38 s on 16 vCPUs (AMD EPYC).", "RPBE single point of a molecule in our DFT code, with a search for lower electronic states (36 atoms): 26 s on 16 vCPUs (AMD EPYC).", "HSE06-D3(BJ) single point of a molecule in our DFT code, with a search for lower electronic states (36 atoms): 12 s on one H200.", "ωB97M-V single point of a molecule in our DFT code, with a search for lower electronic states (36 atoms): 20 s on one H200.", "rev-vdW-DF2 single point of a molecule in our DFT code, with a search for lower electronic states, 2 runs (14 atoms): 40 to 79 s each on 8 vCPUs (AMD EPYC 9755, Intel Xeon).", "RPBE single point of a molecule in our DFT code, with a search for lower electronic states, 2 runs (14 atoms): 13 to 47 s each on 8 vCPUs (AMD EPYC 9755, Intel Xeon).", "HSE06-D3(BJ) single point of a molecule in our DFT code, with a search for lower electronic states, 2 runs (14 atoms): 48 to 114 s each on 8 vCPUs (AMD EPYC 9755, Intel Xeon).", "ωB97M-V single point of a molecule in our DFT code, with a search for lower electronic states, 2 runs (14 atoms): 214 to 223 s each on 8 vCPUs (AMD EPYC 9755, Intel Xeon).", "HSE06-D3(BJ) single point in our DFT code, with a search for lower electronic states (126 atoms): 18 s on one H200.", "ωB97M-V single point in our DFT code, with a search for lower electronic states (126 atoms): 56 s on one H200.", "rev-vdW-DF2 single points on 4 structures in our DFT code, with a search for lower electronic states (162 atoms): 1,091 s on 16 vCPUs (Intel Xeon).", "RPBE single points on 4 structures in our DFT code, with a search for lower electronic states (162 atoms): 1,485 s on 16 vCPUs (Intel Xeon).", "HSE06-D3(BJ) single points on 4 structures in our DFT code, with a search for lower electronic states (162 atoms): 95 s on one H100.", "ωB97M-V single points on 4 structures in our DFT code, with a search for lower electronic states (162 atoms): 231 s on one H100.", "r²SCAN+rVV10 force constants by finite differences in our DFT code, 12 runs (36 to 162 atoms): 440 to 4,190 s each on 16 vCPUs (AMD EPYC, AMD EPYC 9755, Intel Xeon).", "r²SCAN+rVV10 force constants by finite differences in our DFT code, 2 runs (14 atoms): 606 to 669 s each on 8 vCPUs (AMD EPYC 9755, Intel Xeon).", "search for paths from the adsorbed complex with the learned potential PET-MAD and D3(BJ) (162 atoms): 5,199 s on 8 vCPUs (AMD EPYC 9755).", "r²SCAN+rVV10 search for a saddle in our DFT code, with the learned potential PET-MAD choosing the steps (162 atoms): 522 s on 16 vCPUs (AMD EPYC 9755).", "rev-vdW-DF2 single points on 5 structures in our DFT code, with a search for lower electronic states (162 atoms): 857 s on 16 vCPUs (AMD EPYC 9755).", "RPBE single points on 5 structures in our DFT code, with a search for lower electronic states (162 atoms): 731 s on 16 vCPUs (AMD EPYC 9755).", "HSE06-D3(BJ) single points on 5 structures in our DFT code, with a search for lower electronic states (162 atoms): 116 s on one H100.", "ωB97M-V single points on 5 structures in our DFT code, with a search for lower electronic states (162 atoms): 282 s on one H100."]}